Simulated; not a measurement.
{"formula": "C3H10NO3P", "space_group": "P2_1", "property": "effective masses", "method": {"name": "r²SCAN+rVV10 without spin–orbit coupling or phonons, as the bare bands' conductivity masses, averaged over each edge's carriers at 300 K", "program": "The DFT code and BoltzTraP2 26.3.1"}, "notes": ["A carrier's mass is the harmonic mean over directions.", "The distance to the next band is the least at one k-point, among the states within 0.1 eV of the edge.", "A density-of-states mass gives the effective density of states at 300 K, and can lie under the conductivity mass where a band isn't parabolic.", "Values are capped at 50 mₑ. A heavier mass is only rough, and the interpolation's noise can make it far too light.", "Coordinates of k are in the reciprocal axes of the conventional cell.", "The remaining notes are on the crystal's structure and ground state.", "In a crystal of molecules, the gap in r²SCAN+rVV10 was typically 35 to 45% narrower than by G₀W₀ in our tests."], "caution": "Some of these results are doubtful; see the notes after them.", "structure": {"cell": {"a": 9.326, "b": 6.21, "c": 10.539, "beta": 105.37}, "sites": [["C", "2a", 0.1023, 0, 0.0606], ["C", "2a", 0.1969, 0.8269, 0.737], ["C", "2a", 0.204, 0.1507, 0.1586], ["C", "2a", 0.2262, 0.0788, 0.3011], ["C", "2a", 0.3346, 0.8371, 0.8527], ["C", "2a", 0.3653, 0.6301, 0.9331], ["H", "2a", -0.0045, 0.981, 0.0838], ["H", "2a", 0.0405, 0.6876, 0.2707], ["H", "2a", 0.0814, 0.065, 0.9613], ["H", "2a", 0.1012, 0.7764, 0.7718], ["H", "2a", 0.1106, 0.6354, 0.5687], ["H", "2a", 0.1183, 0.0571, 0.3221], ["H", "2a", 0.1507, 0.8397, 0.0625], ["H", "2a", 0.1562, 0.3128, 0.1488], ["H", "2a", 0.2486, 0.5168, 0.6783], ["H", "2a", 0.2644, 0.4012, 0.3589], ["H", "2a", 0.2674, 0.5785, 0.9636], ["H", "2a", 0.287, 0.2266, 0.4867], ["H", "2a", 0.288, 0.718, 0.5858], ["H", "2a", 0.3124, 0.1639, 0.1372], ["H", "2a", 0.3189, 0.9702, 0.9156], ["H", "2a", 0.3986, 0.4981, 0.8785], ["H", "2a", 0.4186, 0.2513, 0.4117], ["H", "2a", 0.4304, 0.8809, 0.8163], ["H", "2a", 0.4546, 0.656, 1.0222], ["H", "2a", 0.458, 0.2638, 0.7018], ["P", "2a", 0.1465, 0.0867, 0.653], ["P", "2a", 0.3229, 0.8218, 0.3443], ["O", "2a", 0.0453, 0.0348, 0.5208], ["O", "2a", 0.0699, 0.2163, 0.746], ["O", "2a", 0.2089, 0.6464, 0.2939], ["O", "2a", 0.2867, 0.211, 0.653], ["O", "2a", 0.3962, 0.816, 0.4903], ["O", "2a", 0.441, 0.8279, 0.2614], ["N", "2a", 0.2135, 0.6646, 0.6377], ["N", "2a", 0.304, 0.2489, 0.3939]], "relaxed_in": "r²SCAN+rVV10", "starting_structure": "a measured one from the Crystallography Open Database"}, "values": {"electron_mass_mₑ": 1.2, "electron_masses_by_direction_mₑ": {"at 2° from [10−1]": 0.91, "at 5° from [101]": 1.1, "along b": 1.6}, "electron_density_of_states_mass_mₑ": 1.1, "effective_density_of_conduction_states_at_300_K_per_cm3": 3.1e+19, "conduction_bottom_at": "Γ", "distance_to_the_next_conduction_band_eV": 0.49, "hole_mass_mₑ": 21, "hole_masses_by_direction_mₑ": {"along b": 8.0, "at 13° from the normal to the bc plane": "over 50", "at 13° from c": "over 50"}, "hole_density_of_states_mass_mₑ": 12, "effective_density_of_valence_states_at_300_K_per_cm3": 1.1e+21, "valence_top_at": "zone-boundary point k = (0.5, 0, −0.5)", "distance_to_the_next_valence_band_eV": 0.0}, "ground_state": {"method": "r²SCAN+rVV10", "program": "dft", "energy_above_hull_meV_per_atom": 69, "magnetic_order": "none"}, "notes_on_the_results": {"notes": ["The valence band comes within 0.02 eV of its top at Γ too.", "Holes, whose edge lies at the zone-boundary point k = (0.5, 0, −0.5): 8.04 mₑ along b, 88 at 13° from the normal to the bc plane and 230 at 13° from c, with a harmonic mean of 21.4. Their band comes within 0.02 eV of that edge at Γ, where the gap counts as direct. Their density-of-states mass, with all bands and valleys, is 12.2 mₑ. At the edge's own wavevector, the next band lies 0.21 eV lower. Among the states within 0.1 eV of the edge, that vertical distance falls to zero."], "on_the_method": {"known_error": "We have no test on crystals of molecules or on bands as narrow as its holes', whose masses depend strongly on the functional, and whose real carriers often hop as small polarons."}}, "run_times": {"this_property": ["r²SCAN+rVV10 single point with band energies, 5 runs (72 atoms, 18 k-points): from 17 s (bands at 33 k-points) to 3.9 min (bands at 195 k-points) on 16 vCPUs, summing to 8.2 min.", "BoltzTraP2, band interpolation and Boltzmann transport (72 atoms, 10 bands, 454 irreducible k-points): 8 s on 4 vCPUs (AMD EPYC).", "Together these used 2.2 vCPU-hours."]}}